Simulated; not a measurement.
{"defect": "a vacancy of O", "passivant": "Cl", "place": "0.9 Å into the amorphous SiO₂ from interface 1, the Si face, (0001), of 4H-SiC under SiO₂", "stack": "SiO₂ on the polar faces of 4H-SiC", "series": ["the passivants of one O vacancy (at O253, a vacancy of O) in a stack of SiO₂ on the polar faces of 4H-SiC, by the passivant"], "model": "The clean cell has 282 atoms and is 11.1 × 11.1 Å in the plane. It repeats 15 Å of 4H-SiC and 11 Å of amorphous SiO₂, with no vacuum. In the plane the 4H-SiC has r²SCAN's lattice constant (a = 3.078 Å). The film is one small, fully bonded network of about 2.2 g/cm³, which stands in for the glass. Interface 1 has 11 Si–O bonds to the film, with one C adatom on three Si. Interface 2 has eight C–Si and three C–O bonds to the film. The cell is one of 48 networks that were annealed by switching bonds under a model of springs, with eight H atoms on chosen sorts of site. The learned potential PET-MAD relaxed the lowest, and r²SCAN chose among eight for a low energy, a clean gap, a small field in the channel and a usual density. The cell was aged until 47 anneals and pushes with PET-MAD proposed nothing that r²SCAN put 0.01 eV lower. r²SCAN then relaxed its atoms and its period. A real interface has many local structures, and this is only one.", "method": "Plane-wave PAW DFT in our DFT code, with waves that fade out about a cutoff of 510 eV and end at 561, the one k-point (¼, ¼, ¼) and 0.01 eV of Gaussian smearing. The meta-GGA r²SCAN and the screened hybrid HSE06 each relaxed all the atoms, at a fixed lattice. The learned potential PET-MAD, which knows no charge, relaxed 48 starts of the bare defect and 50 with the passivant, and proposed their forms. Rough neutral single points, and then the relaxed states' orbitals, suggested which charges could be stable with the Fermi level between about -1.6 and 4.7 eV on HSE06's scale below. No charge past ±4 was tried, nor past ±2 in a cell that differs from the clean one only by an O atom or an added H. r²SCAN relaxed the likeliest forms, and any that were built by rule, with the charge +2, +1, 0, −1 or −2 when bare and +1, 0 or −1 with the passivant. In each charge that the bare defect or the passivated one held, it also relaxed any new form among the lowest two that another learned potential found from those forms and 32 or more distortions. For the bare and the passivated defect that search had two rounds, whose starts and forms are counted together, repeats included. The second had more and other distortions, and handed up to twice as many forms to r²SCAN. HSE06 relaxed the lowest of them, and further starts. Each charge's lowest state was then solved again with a free spin and a search for lower electronic states. A charge counts only if it stays at the defect, and its periodic images are removed by this study's own solution of Komsa and Pasquarello's model for layered dielectrics. The single points are only of the charges that HSE06 holds. So small a cell can't show a shallow level. A layer's band edges are calculated apart, in the same functional on a k-mesh, and lined up by the potential at its inner atoms. They are the bulk material's, and lack a thin layer's confinement, though a monolayer's are those of the lone sheet. A crystal's have r²SCAN's shift from spin–orbit coupling, which nothing else has, and a glass's lie in the tails of its bands. No energy has vibrations or temperature.", "known_errors": "Against 10 measured activation energies of H₂'s reaction with dangling bonds and of the H's loss, with zero-point terms, HSE06 was 0.35 eV off on average (16% of their size). That missed our marks, but beat predicting no change between like cases. The others' mean misses were: HISS 0.36 eV (17%), r²SCAN 0.39 eV (18%). At the Si and Ge of a channel, its barriers counted from H₂ in the gas were on average 0.33 eV too low (21%), and its energies to free an H atom 0.48 eV too high (18%). Some of the measured barriers count from H₂ dissolved in the oxide, which could move that first error by 0.1 eV (6%) either way. Those are all in Si, SiGe, SiC or SiO₂, and no other material's, passivant's or step's energy was checked. r²SCAN's anharmonic X–H stretches were on average 2.6% from 12 measured ones, some of them on free surfaces. That failed our check, as it did no better between like cases than predicting no change. Against 10 measured levels of dangling bonds at Si and SiC under SiO₂, HSE06 was 0.58 eV off on average (28% of the gap). That failed our check, as it did no better between like cases than predicting no change. On Si its +1/0 levels were on average 0.31 eV too low (28%), and its 0/−1 levels 0.13 eV too high (12%). On SiC those of a C adatom over a second-layer C, which may not be the measured centre, were 2.01 eV too high (62%). On the hollow site, which was tried afterwards, its +1/0 level was 0.43 eV too low (13%), and its 0/−1 level 0.92 eV too high (28%). Against 46 measured levels of main-group defects in bulk crystals, placed in the middle of such stacks' channels, HSE06 gave a value for 43, and was 0.13 eV off on average (7% of the gap). That missed our marks, but beat predicting no change between like cases. Against 24 measured levels of transition metals placed likewise, HSE06 was 0.18 eV off on average (13% of the gap). That passed our check. Against 9 measured levels in insulators, which are less surely assigned, HSE06 gave a value for 7, and was 0.54 eV off on average (8% of the insulator's calculated gap), mostly too low. That missed our marks, but beat predicting no change between like cases. Against 36 measured valence offsets at insulators, HSE06 was 0.73 eV off on average (36% of their size), mostly too low. That missed our marks, but beat predicting no change between like cases. HSE06's isotropic hyperfine couplings were a median of 22% from 9 measured ones. That missed our marks, but beat predicting no change between like cases. This stack's HSE06 barrier for holes from 4H-SiC into amorphous SiO₂, at its (0001) face, is 0.64 eV (23%) under the median of 4 laboratories' measurements, which span 1.1 eV. This stack's HSE06 barrier for electrons from the valence edge of 4H-SiC into amorphous SiO₂, at its (0001) face, is 0.72 eV (12%) under one laboratory's measurement. A 4×4 k-mesh moved r²SCAN's formation energies of seven defects by up to 0.03 eV (about 1%) in a stack on Si that is 12 Å wide, and a Si vacancy's by 0.18 eV (about 5%) in one of 11 Å. The search for forms had one round unless the method says two, and it can miss a lower one, above all in a glass. After one round, a harder search put some charge over 0.1 eV lower in r²SCAN in 18 of 70 random defects, by 0.55 eV on average (19% of those formation energies) and up to 1.3. After two, a third round did so in 8 of 50 others, by 0.47 eV on average (23% of those formation energies) and up to 1.0. A state with fewer than two unpaired electrons had our DFT code's light search for lower electronic states, and its standard one lowered none of 180 such states. In 139 defects, VASP's r²SCAN levels on the same structures differed by 0.02 eV on average (0.8% of the first layer's HSE06 gap). In 73 cases drawn at random, a wider search from another seed found a passivated form over 0.1 eV lower in r²SCAN for 21, by up to 3.44 eV (74% of its binding energy). In 69 cases, VASP's r²SCAN binding energy on the same structures differed by 0.03 eV on average (0.5%).", "notes": ["Bare: The defect may have further levels in its own layer's wider gap, since a charge whose orbital lies in the bands of 4H-SiC can't be kept on it here.", "Bare: At a level outside the gap of 4H-SiC, one of the two charges would in time give its carrier to those bands. It stays at the defect here, since this thin cell's gap is wider or its own atoms hold it.", "With the passivant: The defect may have further levels in its own layer's wider gap, since a charge whose orbital lies in the bands of 4H-SiC can't be kept on it here."], "conventions": "Edges, levels and orbitals count from each functional's own valence edge of 4H-SiC, where that layer comes nearest to the bare defect. A built-in field makes that edge vary with depth, which moves any energy that changes the charge. A binding energy is what it takes to remove the passivant, and a reaction energy is negative where passivation gives energy off. An energy at an edge or at mid-gap has the Fermi level there in 4H-SiC, and each defect in its lowest held charge. Atoms keep their numbers in the clean stack, added ones follow those, and z runs across the layers. Each near atom is at its periodic image nearest the defect, so a bond may cross the cell's edge. An IAO charge is an atom's charge in our DFT code's intrinsic atomic orbitals.", "band_edges_eV": {"HSE06": {"4H-SiC": {"valence": 0.0, "conduction": 3.13}, "amorphous SiO₂": {"valence": -2.22, "conduction": 5.25}}, "HISS": {"4H-SiC": {"valence": 0.0, "conduction": 3.67}, "amorphous SiO₂": {"valence": -2.59, "conduction": 5.95}}, "TASK": {"4H-SiC": {"valence": 0.0, "conduction": 2.96}, "amorphous SiO₂": {"valence": -2.06, "conduction": 6.44}}, "r²SCAN": {"4H-SiC": {"valence": 0.0, "conduction": 2.6}, "amorphous SiO₂": {"valence": -1.8, "conduction": 4.56}}, "G₀W₀ from HSE06, in the bulk crystal, on HSE06's scale, with no like correction to the defect's levels": {"known_error": "G₀W₀'s edges aren't shown to be better than the hybrids'. It has no vertex terms or vibrations, its gap of Si is 1.41 eV, or 26% over the 1.12 measured at room temperature, and a start from r²SCAN made seven crystals' gaps 6 to 15% narrower.", "4H-SiC": {"valence": -0.68, "conduction": 3.01}}}, "binding_energy_eV": {"against a free Cl atom": {"with both in charge +1": {"HSE06": 3.77, "HISS": 3.93, "r²SCAN": 3.79}, "with both in charge 0": {"HSE06": 0.72, "HISS": 0.8, "r²SCAN": 0.89}, "at the valence edge": {"HSE06": 2.83, "HISS": 2.64, "r²SCAN": 3.22}, "at mid-gap": {"HSE06": 1.95, "HISS": 2.15, "r²SCAN": 1.92}, "at the conduction edge": {"HSE06": 0.88, "HISS": 0.96, "r²SCAN": 1.09}}}, "reaction_energy_at_mid-gap_eV": {"exchanging atoms with Cl₂ molecules": {"HSE06": -0.65, "HISS": -0.94, "r²SCAN": -0.63}, "from HCl, giving off 1/2 H₂": {"HSE06": 0.33, "HISS": 0.08, "r²SCAN": 0.34}}, "effect on the gap of 4H-SiC": {"bare, it has a deep level in the gap; with the passivant, it has a deep level in the gap": ["HSE06", "HISS"], "bare, it is neutral across the gap; with the passivant, it has a deep level in the gap": ["TASK", "r²SCAN"]}, "lowest_held_charges_as_the_Fermi_level_rises_through_that_gap": {"bare": {"HSE06": ["+2", "0"], "HISS": ["+2", "0"], "TASK": ["0"], "r²SCAN": ["0"]}, "passivated": {"HSE06": ["+1", "0", "−1"], "HISS": ["+1", "0", "−1"], "TASK": ["+1", "0", "−1"], "r²SCAN": ["+1", "0", "−1"]}}, "charge_transition_levels_eV": {"bare": {"+2/+1, which are never the lowest together in HSE06": {"HSE06": 0.94, "HISS": 1.29, "TASK": 0.19, "r²SCAN": 0.31}, "+2/0": {"HSE06": 0.35, "HISS": 0.67, "TASK": -0.18, "r²SCAN": -0.13}, "+1/0, which are never the lowest together in HSE06": {"HSE06": -0.25, "HISS": 0.06, "TASK": -0.55, "r²SCAN": -0.57}}, "passivated": {"+1/0": {"HSE06": 2.8, "HISS": 3.19, "TASK": 2.56, "r²SCAN": 2.33}, "0/−1": {"HSE06": 2.97, "HISS": 3.51, "TASK": 2.8, "r²SCAN": 2.4}}}, "agreement_of_the_functionals": {"spread_of_the_binding_energy_at_mid-gap": "0.23 eV, or 12% of HSE06's binding energy", "all_give_the_reaction_with_the_elements_one_sign": true}, "bare_at_mid-gap_in_HSE06": [{"charge": "0", "net_spin_moment_mu_B": 0, "atoms": [{"atom": "Si215", "bonds_angstrom": {"O278": 1.633, "O250": 1.647, "O232": 1.651, "Si169": 2.61}, "bond_angles_degrees": [104.5, 105.6, 106.5, 109.6, 111.3, 119.0], "iao_charge": 1.41, "iao_charge_in_the_clean_stack": 1.83}, {"atom": "Si169", "bonds_angstrom": {"C157": 1.93, "C162": 1.932, "C164": 1.94, "Si215": 2.61}, "bond_angles_degrees": [104.5, 106.1, 107.0, 109.1, 112.7, 117.1], "iao_charge": 0.72, "iao_charge_in_the_clean_stack": 1.29}], "distances_across_the_defect_angstrom": {"Si215–Si169": 2.61}, "new_bonds_angstrom": {"Si169–Si215": 2.61}, "largest_move_of_a_host_atom_angstrom": {"within 5 Å": 0.38, "beyond": 0.2}, "included_correction_for_periodic_images_eV": 0.0}], "passivated_in_HSE06": [{"charge": "+1", "net_spin_moment_mu_B": 0, "atoms": [{"atom": "Cl283", "bonds_angstrom": {"Si215": 2.088, "Si169": 2.182}, "bond_angles_degrees": [136.6], "iao_charge": -0.09}, {"atom": "Si215", "bonds_angstrom": {"O278": 1.584, "O232": 1.594, "O250": 1.597, "Cl283": 2.088}, "bond_angles_degrees": [93.5, 99.7, 107.8, 113.2, 118.6, 118.9], "iao_charge": 1.71, "iao_charge_in_the_clean_stack": 1.83}, {"atom": "Si169", "bonds_angstrom": {"C164": 1.841, "C157": 1.849, "C162": 1.864, "Cl283": 2.182}, "bond_angles_degrees": [88.6, 103.2, 113.1, 114.5, 115.6, 117.5], "iao_charge": 1.08, "iao_charge_in_the_clean_stack": 1.29}], "distances_across_the_defect_angstrom": {"Si215–Si169": 3.97}, "new_bonds_angstrom": {"Si169–Cl283": 2.18, "Si215–Cl283": 2.09}, "largest_move_of_a_host_atom_angstrom": {"within 5 Å": 0.54, "beyond": 0.36}, "localised_orbitals": [{"eV": 3.25, "spin": "both", "filling": 0.0, "share_on_the_near_atoms": 0.39, "largest_shares": {"Si169": 0.17, "Si142": 0.05, "Si147": 0.04, "Si149": 0.04}}], "included_correction_for_periodic_images_eV": 0.14, "near_atoms_angstrom": {"Cl283": [-0.13, -0.23, 0.12], "Si169": [0.26, 0.16, -1.99], "Si215": [0.39, 0.64, 1.94], "C162": [-1.49, -0.37, -2.36], "O278": [1.62, 1.61, 1.69], "O250": [0.65, -0.76, 2.65], "O232": [-0.96, 1.42, 2.26], "O238": [-2.96, 0.77, -0.14], "C164": [1.54, -1.08, -2.43], "C157": [0.7, 1.93, -2.33], "O222": [1.49, -2.79, -0.14], "O241": [-2.2, -2.41, -0.08], "O234": [3.21, -0.83, -0.17], "O230": [-0.41, 3.33, -0.12], "Si174": [-1.96, -2.15, -1.7], "Si167": [-2.77, 0.9, -1.77], "Si177": [1.17, -2.84, -1.77], "Si170": [-0.58, 3.16, -1.75], "O235": [-0.91, -2.92, 2.06]}}, {"charge": "0", "net_spin_moment_mu_B": 1, "atoms": [{"atom": "Cl283", "bonds_angstrom": {"Si215": 2.018, "Si169": 2.429}, "bond_angles_degrees": [140.3], "iao_charge": -0.2}, {"atom": "Si215", "bonds_angstrom": {"O278": 1.594, "O232": 1.603, "O250": 1.609, "Cl283": 2.018}, "bond_angles_degrees": [98.4, 102.4, 109.2, 111.2, 116.4, 117.1], "iao_charge": 1.68, "iao_charge_in_the_clean_stack": 1.83}, {"atom": "Si169", "bonds_angstrom": {"C164": 1.847, "C157": 1.856, "C162": 1.869, "Cl283": 2.429}, "bond_angles_degrees": [81.1, 95.6, 102.9, 118.1, 119.4, 121.5], "iao_charge": 0.85, "iao_charge_in_the_clean_stack": 1.29}], "distances_across_the_defect_angstrom": {"Si215–Si169": 4.19}, "new_bonds_angstrom": {"Si169–Cl283": 2.43, "Si215–Cl283": 2.02}, "largest_move_of_a_host_atom_angstrom": {"within 5 Å": 0.57, "beyond": 0.37}, "hirshfeld_spins": {"Si169": 0.27, "Si142": 0.08, "Si147": 0.07, "Si149": 0.07}, "hyperfine_couplings_MHz": [{"atom": "Si169", "isotope": "Si-29", "isotropic": -97.2, "principal_values": [-195.0, -48.3, -48.3]}, {"atom": "Cl283", "isotope": "Cl-35", "isotropic": 39.5, "principal_values": [36.9, 37.1, 44.6]}, {"atom": "C162", "isotope": "C-13", "isotropic": 30.7, "principal_values": [28.0, 28.1, 36.2]}, {"atom": "Si149", "isotope": "Si-29", "isotropic": -29.1, "principal_values": [-31.5, -28.0, -27.9]}], "localised_orbitals": [{"eV": 2.16, "spin": "up", "filling": 1.0, "share_on_the_near_atoms": 0.51, "largest_shares": {"Si169": 0.27, "Si142": 0.06, "Si147": 0.06, "Si149": 0.05}}], "included_correction_for_periodic_images_eV": -0.01}, {"charge": "−1", "net_spin_moment_mu_B": 0, "atoms": [{"atom": "Cl283", "bonds_angstrom": {"Si215": 2.255}, "iao_charge": -0.37}, {"atom": "Si215", "bonds_angstrom": {"O278": 1.682, "O250": 1.7, "O232": 1.702, "Cl283": 2.255}, "bond_angles_degrees": [81.5, 83.1, 91.4, 98.2, 122.0, 172.2], "iao_charge": 1.35, "iao_charge_in_the_clean_stack": 1.83}, {"atom": "Si169", "bonds_angstrom": {"C157": 1.948, "C164": 1.969, "C162": 1.969}, "bond_angles_degrees": [103.2, 104.1, 107.5], "iao_charge": 0.65, "iao_charge_in_the_clean_stack": 1.29}], "distances_across_the_defect_angstrom": {"Si215–Si169": 2.68}, "new_bonds_angstrom": {"Si215–Cl283": 2.25}, "largest_move_of_a_host_atom_angstrom": {"within 5 Å": 0.77, "beyond": 0.27}, "localised_orbitals": [{"eV": -0.64, "spin": "both", "filling": 1.0, "share_on_the_near_atoms": 0.38, "largest_shares": {"Cl283": 0.2, "O232": 0.05, "O250": 0.05}}, {"eV": -0.32, "spin": "both", "filling": 1.0, "share_on_the_near_atoms": 0.41, "largest_shares": {"Cl283": 0.23, "O232": 0.05}}, {"eV": -0.29, "spin": "both", "filling": 1.0, "share_on_the_near_atoms": 0.46, "largest_shares": {"Cl283": 0.25, "O232": 0.05, "O238": 0.04}}, {"eV": 0.19, "spin": "both", "filling": 1.0, "share_on_the_near_atoms": 0.77, "largest_shares": {"Si169": 0.23, "Si215": 0.17, "Cl283": 0.14, "C157": 0.06}}], "included_correction_for_periodic_images_eV": 0.16}], "higher_forms_with_the_passivant": {"charge 0": {"r²SCAN": [{"eV_higher": 0.76, "net_spin_moment_mu_B": 1, "new_bonds_angstrom": {"Si169–Cl283": 2.0}}]}, "charge −1": {"r²SCAN": [{"eV_higher": 0.2, "net_spin_moment_mu_B": 0, "new_bonds_angstrom": {"Si215–Cl283": 1.99}}]}}, "run_times": ["r²SCAN relaxation in our DFT code, 15 runs (281 to 282 atoms): 48 to 251 s each on 16 vCPUs (AMD EPYC, Intel Xeon).", "search of the defect's forms with the learned potential PET-MAD, 4 runs (281 to 282 atoms): 325 to 785 s each on 16 vCPUs (AMD EPYC, Intel Xeon).", "r²SCAN single point with a search for lower states in our DFT code, 4 runs (281 to 282 atoms): 100 to 334 s each on 16 vCPUs (AMD EPYC, Intel Xeon).", "r²SCAN rough single points on the proposed forms in our DFT code, 6 runs (281 to 282 atoms): 50 to 210 s each on 16 vCPUs (AMD EPYC, AMD EPYC 9755, Intel Xeon).", "relaxations with a learned potential, and not DFT, 12 runs (281 to 282 atoms): 6 to 19 s each on one shared H100.", "HSE06 relaxation in our DFT code (282 atoms): 221 s on 16 vCPUs (AMD EPYC).", "HSE06 single point with a search for lower states in our DFT code, 4 runs (281 to 282 atoms): 27 to 32 s each on one H200.", "HSE06 relaxation in our DFT code, 3 runs (281 atoms): 19 to 22 s each on one H200.", "HISS single point with a search for lower states in our DFT code, 4 runs (281 to 282 atoms): 42 to 61 s each on one H200.", "TASK single point with a search for lower states in our DFT code, 4 runs (281 to 282 atoms): 84 to 176 s each on 16 vCPUs (AMD EPYC, Intel Xeon).", "r²SCAN relaxation in our DFT code, 17 runs (282 atoms): 10 to 31 s each on one H100.", "r²SCAN single point with a search for lower states in our DFT code, 3 runs (282 atoms): 12 to 15 s each on one H100.", "HSE06 relaxation in our DFT code, 3 runs (282 atoms): 14 to 20 s each on one H100.", "HSE06 single point with a search for lower states in our DFT code, 3 runs (282 atoms): 31 to 38 s each on one H100.", "HISS single point with a search for lower states in our DFT code, 3 runs (282 atoms): 48 to 56 s each on one H100.", "TASK single point with a search for lower states in our DFT code, 3 runs (282 atoms): 12 to 17 s each on one H100."]}